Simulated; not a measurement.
{"formula": "Hf3NbV8", "space_group": "R3m", "property": "plasma frequency and Fermi velocity", "method": {"name": "r²SCAN", "program": "The DFT code and BoltzTraP2 26.3.1", "known_error": "In our tests on 28 metals, its plasma frequencies missed the measured ones by 13% in the median and were mostly too high, most of all in the magnets Fe and FeSn, at 1.7 and 2.6 times the measured."}, "notes": ["BoltzTraP2 interpolated the bands from 290 irreducible k-points. The sums over the Fermi surface are at 300 K, without spin–orbit coupling. The plasma frequency is Drude's, unscreened. All electrons are taken to have one mean free path λ, which isn't calculated. Correlations that make electrons heavier are left out.", "These are the figures of the magnetic order that is given, and can change much with that order.", "The remaining notes are on the crystal's structure and ground state.", "r²SCAN can give a metal moments that are too large, or that the real one lacks, and can choose the wrong order."], "caution": "The crystal's structure or ground state is in some doubt; see the notes after the results.", "structure": {"cell": {"a": 5.151, "c": 25.378}, "sites": [["Hf", "3a", 0, 0, 0], ["Hf", "3a", 0, 0, 0.125], ["Hf", "3a", 0, 0, 0.5028], ["Nb", "3a", 0, 0, 0.6259], ["V", "3a", 0, 0, 0.3136], ["V", "3a", 0, 0, 0.8136], ["V", "9b", 0.1652, 0.8348, 0.8986], ["V", "9b", 0.1682, 0.8318, 0.3947]], "relaxed_in": "r²SCAN", "starting_structure": "a calculated one from the Alexandria database"}, "values": {"plasma_frequency_eV": 2.51, "rms_fermi_velocity_1e5_m_per_s": 1.53, "resistivity_times_mean_free_path_1e-16_ohm_m2": 13.6, "lowest_plasma_frequency_eV": 2.02, "highest_plasma_frequency_eV": 2.73, "resistivity_times_mean_free_path_along_best_axis_1e-16_ohm_m2": 12.0, "resistivity_times_mean_free_path_along_worst_axis_1e-16_ohm_m2": 18.7, "spin_polarisation_of_current_percent": 36}, "ground_state": {"method": "r²SCAN", "program": "dft", "energy_above_hull_meV_per_atom": 37, "magnetic_order": "ferrimagnetic", "kind_of_order_is_decided_in_this_method": false}, "notes_on_the_results": {"notes": ["The plasma frequency is 2.73 eV in the ab plane and 2.02 along c, with a root mean square of 2.51.", "The resistivity times λ is 12.0 × 10⁻¹⁶ Ω m² in the ab plane and 18.7 along c, with a harmonic mean of 13.6.", "The mean plasma frequency is 2.07 eV for the majority spin and 1.42 eV for the minority spin, which add in squares. In these sums the two spins have 0.72 and 0.95 states per eV and atom, with root-mean-square velocities of 1.93 and 1.15 × 10⁵ m/s. With one relaxation time, the current's spin polarisation is 36%, in favour of the majority spin.", "The remaining notes are on the crystal's structure and ground state.", "Another structure of this formula, one from Alexandria in space group P3m1, lies 14 meV per atom below the crystal.", "The magnetic order is undecided, since the lowest states are too close to rank with confidence."]}, "run_times": {"this_property": ["r²SCAN single point with band energies, 5 runs (12 atoms, 512 k-points, spin-polarised): from 25 s (bands at 50 k-points) to 2.0 min (bands at 320 k-points) on 16 vCPUs (AMD EPYC), summing to 5.7 min.", "BoltzTraP2, band interpolation and Boltzmann transport, 3 runs (12 atoms): from 6 s (26 bands, 50 irreducible k-points) to 9 s (27 bands, 290 irreducible k-points) on 4 vCPUs, summing to 21 s.", "Together these used 92 vCPU-minutes."]}}